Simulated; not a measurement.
{"title": "N (adatom) + Si (top layer) → N (top layer) + Si (adatom), on Si(001)-2×1, strained by −1.5% in its plane, with its path", "sort": "an adatom's exchange into the top layer", "process": "epitaxy on Si from the vapour, or its doping, pretreatment or contamination", "equation": "N (adatom) + Si (top layer) → N (top layer) + Si (adatom)", "surface": "Si(001)-2×1, strained by −1.5% in its plane: rows of dimers, eight to a cell. It is clean. Before the step it holds one adatom, in the lowest place that was found outside the top layer. The displaced atom ends wherever the lowest path that was found leaves it, which needn't be its own lowest place.", "series": [{"series": "an adatom's exchange into the top layer, as the dopant changes (crystal: Si; face: (001)-2×1; cover: none; strain: strained by −1.5% in its plane)", "what_changes": "the dopant", "here": "N"}, {"series": "an adatom's exchange into the top layer, as the strain changes (dopant: N; crystal: Si; face: (001)-2×1; cover: none)", "what_changes": "the strain", "here": "strained by −1.5% in its plane"}], "method": {"slab": "The slab has 7 atomic layers, and was built, before its strain, at the bulk's r²SCAN+rVV10 lattice constants. Its lowest two layers are held, as is the underside's ending of H. The top's reconstruction and cover were chosen, and weren't tested against others. For this record DFT relaxed all but the 64 held atoms of the slab's 145 (Si₁₁₂NH₃₂), in a periodic cell of 15.14 by 15.14 Å at 90° (2.29 nm²) that is 22.5 Å high.", "dft": "Plane-wave PAW DFT in our DFT code, with a cutoff of 510 eV (around which the plane waves fade out), the single k-point (0.25, 0.25), Gaussian smearing of 0.02 eV and a dipole correction. Structures were converged on r²SCAN+rVV10's own forces, to 0.03 eV/Å unless a doubt says otherwise, by our optimiser, in which a learned potential only chooses the next point. Each energy is then a single point with a search for lower electronic states, magnetic ones included. The values in HSE06-D3(BJ), rev-vdW-DF2 and RPBE are such single points on r²SCAN+rVV10's structures, and not those methods' own minima or saddles. RPBE has no dispersion term, so can put a state that dispersion binds, as it does a large adsorbed molecule, far too high.", "search": "Paths were searched with the potential PET-MAD (PET-MAD-S 1.6, learned from r²SCAN without spin), with D3(BJ) added. It relaxed 32 chains of images to 8 given ends, and found 30 paths, repeats included. 6 of the lowest paths were then tried in DFT. The record gives one that runs downhill from the gas if there is one, and otherwise the lowest, preferring those without side reactions. Each saddle has a negative curvature in DFT, and was followed down on both sides. A lower path, or another reaction altogether, may exist.", "zero_point_terms": "They are harmonic, from the vibrations of 5 atoms at and around the reacting bonds, with all the others held. Each is for r²SCAN+rVV10's own states, and needn't suit a method whose value is between others. ", "warnings": "The optimiser's points go through the program's interface for dynamics, which can warn of a trajectory's energy whenever the search jumps to an unrelated structure. A real change of electronic state at a given structure shows against its single point, and is then listed as a doubt."}, "known_errors": ["This sort of step hasn't been checked against measurements. Where 17 of our saddles' energies from the gas were set against experiments, mostly for small molecules on silicon and metals, r²SCAN+rVV10 was off by 0.38 eV on average (70% of their mean size), and too low in 16. On the same structures the error was 0.30 eV (55%) in rev-vdW-DF2, 0.28 eV (51%) in RPBE.", "In 94 random steps of this kind, a second search with two to four times the tries found a path more than 0.1 eV lower, or one with no barrier, in 6, where barriers averaged 1.0 eV. Six slower ones hadn't ended, and neither search can find a mechanism that wasn't among its routes.", "On our structures, mostly of non-metals, VASP's single points repeated 133 of r²SCAN+rVV10's barriers to 0.008 eV on average (1% of their mean size), and 159 reaction energies to 0.012 eV (1%). A finer k-mesh moved such values by under 0.01 eV on average (under 1%), and by 0.17 eV at most.", "Energies are electronic ones, extrapolated to no smearing, with no zero-point, thermal or entropy terms and no spin–orbit coupling. They hold for this slab and coverage, and the slab's size wasn't varied for this case."], "doubts": ["Some of these results are doubtful; see the notes after them."], "reacting_bonds": {"site_and_mechanism": "the N adatom takes a top Si atom's place, and pushes it out onto the surface"}, "outcome": "Three saddles were found on the path.", "values": [{"quantity": "barrier", "definition": "The energy of saddle 3 less that of the surface before the step. It's the path's largest rise from a minimum to a later saddle. In rev-vdW-DF2 and RPBE, another of the path's saddles or minima gives a larger value, which is the one given.", "eV": {"r²SCAN+rVV10": 1.03, "HSE06-D3(BJ)": 1.05, "rev-vdW-DF2": 0.82, "RPBE": 0.92}, "agreement": "The slab's 3 methods with dispersion span 0.23 eV, or 22% of r²SCAN+rVV10's value.", "zero_point_term_to_add_eV": {"r²SCAN+rVV10": -0.05}}, {"quantity": "reverse barrier", "definition": "The energy of saddle 3 less that of the path's end. It's the largest such rise on the way back from the path's end. In rev-vdW-DF2 and RPBE, another of the path's saddles or minima gives a larger value, which is the one given.", "eV": {"r²SCAN+rVV10": 0.51, "HSE06-D3(BJ)": 0.47, "rev-vdW-DF2": 0.49, "RPBE": 0.53}, "agreement": "The slab's 3 methods with dispersion span 0.04 eV, or 8% of r²SCAN+rVV10's value.", "zero_point_term_to_add_eV": {"r²SCAN+rVV10": -0.02}}, {"quantity": "reaction energy", "definition": "The energy of the path's end less that of the surface before the step. It's negative where the step releases energy. The product is the minimum in which this path ends, and may not be the lowest.", "eV": {"r²SCAN+rVV10": 0.52, "HSE06-D3(BJ)": 0.58, "rev-vdW-DF2": 0.33, "RPBE": 0.39}, "agreement": "The slab's 3 methods with dispersion agree on the sign, and span 0.25 eV, or 48% of r²SCAN+rVV10's value. RPBE, without dispersion, has the same sign as r²SCAN+rVV10.", "zero_point_term_to_add_eV": {"r²SCAN+rVV10": -0.03}}, {"quantity": "reaction energy to the lowest product found", "definition": "The same equation's energy, to the lowest product found, which DFT relaxed from a like state that this or another case had reached on the same face. This case's series take this value. In it Si11 is bonded to Si12, Si28 and Si16; N145 is bonded to Si12, Si27 and Si23.", "eV": {"r²SCAN+rVV10": -0.66, "HSE06-D3(BJ)": -0.57, "rev-vdW-DF2": -0.62, "RPBE": -0.62}, "agreement": "The slab's 3 methods with dispersion agree on the sign, and span 0.09 eV, or 14% of r²SCAN+rVV10's value. RPBE, without dispersion, has the same sign as r²SCAN+rVV10."}], "rate_constants": {"about": "log₁₀ of rates in s⁻¹ over one saddle at one site, by harmonic transition-state theory. Each takes its method's energies, and r²SCAN+rVV10's quantum vibrations of the atoms that the zero-point terms cover, with those under 50 cm⁻¹ raised to that. The spread is that of the methods with dispersion. It isn't the whole error, since tunnelling, other paths, anharmonic motion and the other atoms' entropy are left out. None is given where a barrier is too low for the theory, or from a molecule that the method binds by under 3kT. They haven't been checked against measurements, and aren't rates of growth or etching.", "tables": [{"of": "From the surface before the step over saddle 3. In rev-vdW-DF2 and RPBE another saddle or minimum gives a larger rise, so there the step is probably slower.", "rates": [{"celsius": 400, "log10_per_second": {"r²SCAN+rVV10": 5.6, "HSE06-D3(BJ)": 5.4, "rev-vdW-DF2": 7.6, "RPBE": 6.9}, "spread_in_decades": 2.2}, {"celsius": 600, "log10_per_second": {"r²SCAN+rVV10": 7.3, "HSE06-D3(BJ)": 7.2, "rev-vdW-DF2": 8.8, "RPBE": 8.3}, "spread_in_decades": 1.6}, {"celsius": 800, "log10_per_second": {"r²SCAN+rVV10": 8.4, "HSE06-D3(BJ)": 8.3, "rev-vdW-DF2": 9.6, "RPBE": 9.2}, "spread_in_decades": 1.3}, {"celsius": 1000, "log10_per_second": {"r²SCAN+rVV10": 9.1, "HSE06-D3(BJ)": 9.1, "rev-vdW-DF2": 10.2, "RPBE": 9.8}, "spread_in_decades": 1.1}]}, {"of": "Backwards from the path's end over saddle 3. In rev-vdW-DF2 and RPBE another saddle or minimum gives a larger rise, so there the step is probably slower. ", "rates": [{"celsius": 400, "log10_per_second": {"r²SCAN+rVV10": 9.4, "HSE06-D3(BJ)": 9.7, "rev-vdW-DF2": 10.0, "RPBE": 9.8}, "spread_in_decades": 0.6}, {"celsius": 600, "log10_per_second": {"r²SCAN+rVV10": 10.3, "HSE06-D3(BJ)": 10.5, "rev-vdW-DF2": 10.7, "RPBE": 10.5}, "spread_in_decades": 0.4}, {"celsius": 800, "log10_per_second": {"r²SCAN+rVV10": 10.8, "HSE06-D3(BJ)": 11.0, "rev-vdW-DF2": 11.2, "RPBE": 11.0}, "spread_in_decades": 0.4}, {"celsius": 1000, "log10_per_second": {"r²SCAN+rVV10": 11.2, "HSE06-D3(BJ)": 11.3, "rev-vdW-DF2": 11.5, "RPBE": 11.4}, "spread_in_decades": 0.3}]}]}, "notes": ["HSE06-D3(BJ)'s values are less sure, since the program warned of the surface before the step, saddle 1, saddle 2, saddle 3 and the path's end (dispersion reference change)."], "states": {"about": "All of these are r²SCAN+rVV10's, unless a key names another method. An atom's number is its place in the cell, and a bonded neighbour is any atom within about 1.3 times the sum of the covalent radii, which at a saddle can be a mere contact. Energies count from the surface before the step, with any arriving gas far away. An imaginary wavenumber is from DFT's curvature along a direction that the optimiser's model gave, so its size is a lower limit. Bader's charges are left out where their basins were doubtful, and on a slab with covalent bonds between like atoms, where their signs can mislead. Löwdin's are on another scale, and are too positive by the electrons that their orbitals miss, as their mean shows. Atoms' moments are Hirshfeld's. A slab's gap and edges are those of the whole thin slab at its k-points, surface states and underside included, so they aren't the material's own. Those points omit Γ, so they can overstate even the slab's gap, and serve only to compare states. The dipole is the whole cell's, and is positive where its positive end is on top.", "in_order": [{"state": "the surface before the step", "is": "a minimum", "energy_eV": 0.0, "bonded_neighbours_Å": {"N145": "Si12 1.63, Si11 1.66", "Si12": "N145 1.63, Si24 2.32, Si28 2.32"}, "loewdin_charges_e": {"N145": -0.9, "Si12": 0.76, "mean of all atoms": 0.04}, "moments_muB": {"cell": 1.0, "Si11": 0.47}, "gap_eV": {"r²SCAN+rVV10": 0.47, "HSE06-D3(BJ)": 0.77}, "band_edges_from_the_vacuum_eV": {"r²SCAN+rVV10": {"highest_filled": -5.13, "lowest_empty": -4.67}, "HSE06-D3(BJ)": {"highest_filled": -5.24, "lowest_empty": -4.46}}, "dipole_e_Å": -0.35}, {"state": "the path's start", "is": "a minimum", "energy_eV": 0.0}, {"state": "saddle 1", "is": "a saddle", "energy_eV": 0.74, "imaginary_wavenumber_per_cm": 205, "bonded_neighbours_Å": {"N145": "Si11 1.70, Si12 1.71, Si24 2.11", "Si12": "N145 1.71, Si28 2.35, Si24 2.39"}, "loewdin_charges_e": {"N145": -0.82, "Si12": 0.47, "mean of all atoms": 0.04}, "moments_muB": {"cell": 1.0, "Si11": 0.37, "Si12": 0.32}, "gap_eV": {"r²SCAN+rVV10": 0.58, "HSE06-D3(BJ)": 0.94}, "dipole_e_Å": -0.24, "other_bonds_since_the_reactants": "Si24–N145 formed"}, {"state": "intermediate 1", "is": "a minimum", "energy_eV": 0.53, "other_bonds_since_the_reactants": "Si24–N145 formed"}, {"state": "saddle 2", "is": "a saddle", "energy_eV": 0.98, "imaginary_wavenumber_per_cm": 165, "bonded_neighbours_Å": {"N145": "Si12 1.75, Si11 1.76, Si24 1.78", "Si12": "N145 1.75, Si28 2.39"}, "loewdin_charges_e": {"N145": -0.89, "Si12": 0.45, "mean of all atoms": 0.04}, "moments_muB": {"cell": 1.0, "Si11": 0.45, "Si12": 0.13}, "gap_eV": {"r²SCAN+rVV10": 0.56, "HSE06-D3(BJ)": 0.92}, "dipole_e_Å": -0.31, "other_bonds_since_the_reactants": "Si24–N145 formed, and Si12–Si24 parted"}, {"state": "intermediate 2", "is": "a minimum", "energy_eV": 0.89, "other_bonds_since_the_reactants": "Si24–N145 formed, and Si12–Si24 parted"}, {"state": "saddle 3", "is": "a saddle", "energy_eV": 1.03, "imaginary_wavenumber_per_cm": 200, "bonded_neighbours_Å": {"N145": "Si24 1.79, Si12 1.81, Si11 1.87", "Si12": "N145 1.81, Si11 2.39, Si28 2.63"}, "loewdin_charges_e": {"N145": -0.82, "Si12": 0.35, "mean of all atoms": 0.04}, "moments_muB": {"cell": 1.0, "Si12": 0.19, "Si28": 0.14, "N145": 0.12}, "gap_eV": {"r²SCAN+rVV10": 0.39, "HSE06-D3(BJ)": 0.67}, "dipole_e_Å": -0.3, "other_bonds_since_the_reactants": "Si24–N145 formed, and Si12–Si24 parted"}, {"state": "the path's end", "is": "a minimum", "energy_eV": 0.52, "bonded_neighbours_Å": {"N145": "Si28 1.86, Si24 1.89, Si11 1.94, Si12 1.98", "Si12": "N145 1.98, Si11 2.40, Si16 2.77"}, "loewdin_charges_e": {"N145": -0.81, "Si12": 0.27, "mean of all atoms": 0.04}, "moments_muB": {"cell": 1.0, "Si4": 0.52}, "gap_eV": {"r²SCAN+rVV10": 0.34, "HSE06-D3(BJ)": 0.59}, "dipole_e_Å": -0.27, "other_bonds_since_the_reactants": "Si12–Si16, Si24–N145 and Si28–N145 formed, and Si12–Si24 parted"}]}, "structures": {"about": "Positions in Å of the reacting groups and the atoms that hold them, with the vacuum along +z. The slab is periodic in its plane, so two bonded atoms may be printed a cell apart. The minima and saddles are r²SCAN+rVV10's.", "the path's start": "Si11 7.97 7.57 15.25; Si12 10.82 7.57 14.89; Si16 10.79 11.37 15.40; Si24 11.33 5.54 13.90; Si28 11.33 9.61 13.90; N145 9.51 7.57 15.86", "saddle 1": "Si11 8.35 7.39 14.91; Si12 11.54 7.71 15.14; Si16 10.85 11.46 15.41; Si24 11.11 5.66 14.01; Si28 11.36 9.70 13.89; N145 9.98 7.01 15.16", "saddle 2": "Si11 8.61 7.33 14.96; Si12 10.95 8.24 15.78; Si16 10.84 11.48 15.38; Si24 11.03 5.60 13.88; Si28 11.42 9.67 13.92; N145 10.31 6.91 14.84", "saddle 3": "Si11 8.80 7.57 14.91; Si12 10.85 8.08 16.03; Si16 10.77 11.37 15.40; Si24 11.13 5.73 13.74; Si28 11.20 9.54 13.88; N145 10.58 7.28 14.42", "the path's end": "Si11 8.79 7.74 14.90; Si12 10.66 8.41 16.24; Si16 10.66 10.97 15.17; Si24 11.17 5.94 13.81; Si28 11.14 9.26 13.57; N145 10.67 7.66 14.41"}, "notes_on_the_results": {"doubts": ["The program warned of the lowest product in HSE06-D3(BJ) (dispersion reference change)."]}, "run_times": ["relaxations with the learned potential PET-MAD and D3(BJ), 5 runs (145 atoms): 55 to 194 s each on 8 vCPUs (AMD EPYC, Intel Xeon).", "r²SCAN+rVV10 relaxation in our DFT code, with the learned potential PET-MAD choosing the steps, 6 runs (145 atoms): 133 to 639 s each on 16 vCPUs (AMD EPYC, Intel Xeon).", "r²SCAN+rVV10 single point in our DFT code, with a search for lower electronic states, 13 runs (145 atoms): 163 to 394 s each on 16 vCPUs (AMD EPYC, Intel Xeon).", "search for the step's paths with the learned potential PET-MAD and D3(BJ) (145 atoms): 7,785 s on 16 vCPUs (AMD EPYC).", "r²SCAN+rVV10 search for saddles and their ends in our DFT code, with the learned potential PET-MAD choosing the steps (145 atoms): 6,935 s on 16 vCPUs (AMD EPYC).", "rev-vdW-DF2 single point in our DFT code, with a search for lower electronic states, 2 runs (145 atoms): 99 to 123 s each on 16 vCPUs (AMD EPYC).", "RPBE single point in our DFT code, with a search for lower electronic states, 2 runs (145 atoms): 73 to 75 s each on 16 vCPUs (AMD EPYC).", "HSE06-D3(BJ) single point in our DFT code, with a search for lower electronic states (145 atoms): 400 s on 16 vCPUs (AMD EPYC).", "HSE06-D3(BJ) single point in our DFT code, with a search for lower electronic states (145 atoms): 18 s on one H200.", "rev-vdW-DF2 single points on 4 structures in our DFT code, with a search for lower electronic states (145 atoms): 817 s on 16 vCPUs (AMD EPYC).", "RPBE single points on 4 structures in our DFT code, with a search for lower electronic states (145 atoms): 452 s on 16 vCPUs (AMD EPYC).", "HSE06-D3(BJ) single points on 4 structures in our DFT code, with a search for lower electronic states (145 atoms): 91 s on one H200.", "r²SCAN+rVV10 force constants by finite differences in our DFT code, 5 runs (145 atoms): 611 to 1,535 s each on 16 vCPUs (AMD EPYC, Intel Xeon)."]}